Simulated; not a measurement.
{"formula": "Y3AlO6", "space_group": "Cmc2_1", "property": "relaxed structure and formation energy", "method": {"name": "r²SCAN", "program": "dft", "known_error": "On oxides and halides in our tests, it missed measured formation enthalpies by 0.07 eV per atom and volumes by 1% on average. Its competing phases and elements may have used any of our builds. Put on one zero, their energies agreed within 0.13 meV per atom in nine of ten, but about one magnetic run in fifty ended in another state."}, "notes": ["A learned potential took the relaxation's first steps, and DFT finished it. No distortion of lower symmetry was looked for, except any that an order of spins or orbitals brings, so the crystal may be unstable against one.", "The hull is built from a list of measured and predicted phases of these elements, in the same method. Most of those were relaxed by a learned potential and then loosely by DFT, which in a few left the potential's cell as it was.", "In our tests the cohesive energies of 22 transition metals missed by 0.4 eV per atom on average, and a compound carries its elements' errors in proportion.", "A label such as Y1 counts that element's sites, in the structure's order.", "The formation energy is relative to hcp Y (ferromagnetic in r²SCAN, unlike the real metal; the moments lower that metal by about 40 meV per Y atom), fcc Al and O₂ molecules.", "The relaxed crystal is itself among the listed phases, one from the Materials Project.", "The gap in r²SCAN is typically 20 to 30% too narrow, by our tests."], "caution": "Some of these results are doubtful; see the notes after them.", "values": {"formation_energy_eV_per_atom": -3.739, "energy_above_hull_meV_per_atom": 15, "cohesive_energy_eV_per_atom": 7.04, "band_gap_eV": 5.11, "gap_is_direct": false, "least_direct_gap_eV": 5.24, "density_g_per_cm3": 4.96, "volume_Å3_per_atom": 13.04, "magnetic_order": "none", "dimensions_of_bonding": 3, "is_polar": true, "nearest_neighbours_Å": {"Al–O": 1.77, "Y–O": 2.18}, "neighbours": {"Y1 and Y2": "7 O at 2.18 to 2.57 Å", "Al": "4 O (3 at 1.77 and 1 at 1.78 Å) [AlO₄ tetrahedron, angles 99 to 119°]", "O1 and O3": "1 Al at 1.77 Å and 3 Y at 2.27 to 2.44 Å", "O2": "1 Al at 1.78 Å and 4 Y (2 at 2.54 and 2 at 2.57 Å)", "O4": "4 Y at 2.18 to 2.28 Å"}, "shortest_distances_of_other_pairs_Å": {"Y–Al": 3.16, "Y–Y": 3.4}, "lowest_mixture_of_other_formulas": [{"formula": "Y2O3", "space_group": "Ia-3", "share_of_atoms": 0.5, "formation_energy_eV_per_atom": -3.871, "structure_is_from": "the Materials Project"}, {"formula": "YAlO3", "space_group": "Pnma", "share_of_atoms": 0.5, "formation_energy_eV_per_atom": -3.638, "structure_is_from": "the Materials Project"}], "energy_above_that_mixture_meV_per_atom": 15}, "structure": {"cell": {"a": 8.818, "b": 11.051, "c": 5.355}, "sites": [["Y", "4a", 0, 0.1032, 0], ["Y", "8b", 0.1927, 0.3941, 0.0447], ["Al", "4a", 0, 0.3056, 0.5813], ["O", "4a", 0, 0.2864, 0.2539], ["O", "4a", 0, 0.4548, 0.7065], ["O", "8b", 0.153, 0.238, 0.7453], ["O", "8b", 0.1605, 0.0157, 0.2738]], "relaxed_in": "r²SCAN", "before_relaxation": {"source": "a calculated one from the Materials Project", "space_group": "Cmc2_1", "cell": {"a": 8.816, "b": 11.046, "c": 5.353}, "sites": [["Y", "4a", 0, 0.1032, 0], ["Y", "8b", 0.1926, 0.394, 0.0447], ["Al", "4a", 0, 0.3055, 0.5813], ["O", "4a", 0, 0.2863, 0.254], ["O", "4a", 0, 0.4548, 0.7062], ["O", "8b", 0.153, 0.2379, 0.7455], ["O", "8b", 0.1606, 0.0159, 0.2736]]}}, "notes_on_the_results": {"notes": ["Through its 7 O, Y1 shares edges with 8 Y and 1 Al, and corners with 2 Y and 1 Al. Through its 7 O, Y2 shares a face with 1 Y, edges with 5 Y and 1 Al, and corners with 5 Y and 3 Al. Through its 4 O, Al shares edges with 3 Y, and corners with 7 Y.", "Learned potentials relaxed some other structures of this formula and put them higher, and DFT didn't calculate them, so one may still be lower. The nearest is in space group R-3, and is estimated to lie about 45 meV per atom higher.", "No moments survive from a start with parallel spins.", "The band gap is indirect, from the zone-boundary point k = (0, 1, 0) to Γ. The least direct gap lies at Γ. Here k is in the reciprocal axes of the conventional cell."]}, "run_times": {"relaxation_and_ground_state": ["The learned potential PET-MAD, first guess at the structure, which DFT may not use (20 atoms): 15 s on 4 vCPUs (Intel Xeon).", "r²SCAN single point, 2 runs (20 atoms): 31 s (48 k-points, spin-polarised) and 59 s (180 k-points) on 4 vCPUs (Intel Xeon).", "r²SCAN relaxation (20 atoms, 48 k-points, 4 steps): 19 s on 4 vCPUs (Intel Xeon 6975P-C).", "r²SCAN single point with band energies, 2 runs (20 atoms, 48 k-points): 18 s (bands at 67 k-points) and 19 s (bands at 15 k-points) on 4 vCPUs.", "Together these used 11 vCPU-minutes."]}}